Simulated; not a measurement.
{"material": "Al on N-terminated diamond(001)", "family": "contacts to diamond", "design": {"semiconductor": "diamond", "face": "(001)", "contact": "Al", "termination": "N"}, "name": "Al on N-terminated diamond(001)", "semiconductor": "diamond", "semiconductor_face": "(001)", "contact": "Al", "contact_structure": "fcc", "contact_space_group": "Fm-3m", "spin": "none, so any magnetic order is left out", "terminating_element": "N", "segregated_element": null, "method": "Periodic cells of alternating semiconductor and contact, each with two interfaces and its own orientation of the contact, which takes the strain. The learned potential PET-MAD chose each cell's endings and arrangement. Our DFT code then relaxed all but the semiconductor's middle in r²SCAN (PAW, 480 eV). A barrier joins r²SCAN's Fermi level to the bulk's HSE06 band edges through the electrostatic potential in that middle, with spin–orbit coupling in the valence edge. It and the interface energy are means of the cell's two interfaces. The interface energy is against the bulk semiconductor and the strained contact, whose strain energy is the learned potential's, at the chemical potentials given, which are in the middle of any range that is left free, and against the pure element for any added atoms. That with no reservoir has each cell at the potentials that favour it least, of those that the two crystals allow. A relaxation has settled once its forces are under 0.12 eV/Å and the next step promises under 0.03 eV, or once they are under 0.35 eV/Å and two steps have gained under 0.03 eV.", "check_against_measurements": {"summary": "This method failed its comparison with measurements on such contacts. Against published hole barriers of 38 contacts on bare or terminated diamond, it was 0.62 eV off (root mean square), and 0.31 eV too high on average. The difference between two contacts or terminations was 0.66 eV off, which ties with the 0.67 eV of predicting none. Compounds and interface energies are unchecked. That comparison came before terminated faces were made to keep their order, and a rerun of most of those cases was no better. The calculated gap is 5.30 eV, against a measured 5.47 (as quoted by Baumann and Nemanich, Journal of Applied Physics 83, 2072, 1998). So these values are this method's, and aren't known to be a real contact's.", "properties": {}}, "notes": ["every interface is clean and at 0 K; the search lets the outer 3 to 4 Å of each crystal mix, which for a reactive metal can take up most or all of the contact, as that may be only 11 Å thick", "the search is short and can miss the lowest arrangement, and the barriers have no image lowering or band bending", "the k-mesh is shifted to leave out the zone's centre, so states at a band's very edge aren't sampled; a negative barrier means that the Fermi level lies in the band, and its size is rough", "VASP supplied the band edges' small steps from the k-mesh to the true extrema, and the spin–orbit shift", "each face has one terminating atom for each of its outer atoms, and the search favoured arrangements that keep that layer on it under the contact"], "electron_barrier_eV": 3.3, "hole_barrier_eV": 2.0, "hse06_band_gap_eV": 5.3, "interface_energy_J_per_m2": 1.97, "interface_energy_with_no_reservoir_J_per_m2": 1.97, "values_are": "means over the cells", "cells_without_a_result": 0, "barrier_standard_error_eV": 0.12, "barrier_standard_error_is": "from the 0.17 eV by which such a contact's cells usually scatter", "chemical_potentials_against_the_elements_eV": {"C": 0.0, "Al": 0.0}, "cells": [{"contact_face": "(111)", "contact_strains_percent": [3.0, 1.9], "area_angstrom2": 50.7, "formula": "C144Al42N16", "electron_barrier_eV": 3.25, "hole_barrier_eV": 2.04, "interface_energy_J_per_m2": 1.95, "k_mesh": [6, 4, 1], "largest_force_eV_per_angstrom": 0.274, "relaxation_settled": true, "thickest_mixed_layer_angstrom": 0.0, "contact_atoms": 42, "contact_atoms_over_3.6_angstrom_from_the_semiconductors": 28, "structure_from_the_learned_potential": {"lattice_angstrom": [[-5.035, 0.0, 0.0], [-2.518, -10.071, 0.0], [-0.508, -4.071, 31.107]], "species": ["Al", "Al", "Al", "Al", "Al", "Al", "Al", "Al", "Al", "Al", "Al", "Al", "Al", "Al", "N", "N", "N", "N", "N", "N", "N", "N", "C", "C", "C", "C", "C", "C", "C", "C", "C", "C", "C", "C", "C", "C", "C", "C", "C", "C", "C", "C", "C", "C", "C", "C", "C", "C", "C", "C", "C", "C", "C", "C", "C", "C", "C", "C", "C", "C", "C", "C", "C", "C", "C", "C", "C", "C", "C", "C", "C", "C", "C", "C", "C", "C", "C", "C", "C", "C", "C", "C", "C", "C", "C", "C", "C", "C", "C", "C", "C", "C", "C", "C", "C", "C", "C", "C", "C", "C", "C", "C", "C", "C", "C", "C", "C", "C", "C", "C", "C", "C", "C", "C", "C", "C", "C", "C", "C", "C", "C", "C", "C", "C", "C", "C", "C", "C", "C", "C", "C", "C", "C", "C", "C", "C", "C", "C", "C", "C", "C", "C", "C", "C", "C", "C", "C", "C", "C", "C", "C", "C", "C", "C", "C", "C", "C", "C", "C", "C", "C", "C", "C", "C", "C", "C", "N", "N", "N", "N", "N", "N", "N", "N", "Al", "Al", "Al", "Al", "Al", "Al", "Al", "Al", "Al", "Al", "Al", "Al", "Al", "Al", "Al", "Al", "Al", "Al", "Al", "Al", "Al", "Al", "Al", "Al", "Al", "Al", "Al", "Al"], "cartesian_positions_angstrom": [[-2.321, -3.374, -11.747], [-2.319, -9.242, -11.747], [-2.33, -0.497, -11.722], [-4.849, -2.045, -11.72], [-4.792, -4.906, -11.691], [-4.791, -7.7, -11.693], [-2.18, -6.307, -11.613], [-1.255, -4.186, -9.498], [-6.291, -8.408, -9.495], [-1.269, -1.467, -9.459], [-3.722, -6.3, -9.442], [-3.788, -8.905, -9.442], [-3.786, -1.06, -9.453], [-3.79, -3.691, -9.44], [-3.759, -7.565, -7.982], [-1.253, -0.04, -7.989], [-3.768, -5.031, -7.988], [-3.781, -2.484, -7.981], [-6.294, -10.003, -7.976], [-1.26, -2.593, -7.979], [-6.297, -5.076, -7.901], [-6.293, -7.51, -7.904], [-5.031, -10.068, -7.138], [-2.517, -2.54, -7.135], [-2.515, -10.064, -7.132], [-5.043, -2.532, -7.132], [-5.048, -7.538, -7.115], [-5.05, -5.042, -7.118], [-2.503, -5.05, -7.112], [-2.493, -7.546, -7.111], [-5.039, -1.266, -6.246], [-2.517, -1.266, -6.244], [-5.031, -3.78, -6.224], [-2.528, -3.787, -6.22], [-5.027, -8.816, -6.235], [-2.522, -6.301, -6.209], [-2.524, -8.812, -6.23], [-5.022, -6.288, -6.215], [-3.781, -1.266, -5.352], [-1.256, -1.253, -5.347], [-3.781, -3.781, -5.332], [-1.261, -3.773, -5.338], [-3.775, -8.813, -5.342], [-3.775, -6.294, -5.328], [-6.29, -6.295, -5.333], [-6.293, -8.817, -5.345], [-3.78, -0.006, -4.454], [-1.259, -5.035, -4.447], [-1.258, -2.513, -4.451], [-1.256, 0.001, -4.449], [-3.779, -2.518, -4.45], [-3.775, -7.557, -4.446], [-6.296, -7.557, -4.45], [-3.776, -5.037, -4.443], [-5.036, -10.071, -3.561], [-5.036, -7.553, -3.561], [-5.036, -5.036, -3.561], [-2.518, -10.071, -3.561], [-2.518, -7.553, -3.561], [-2.518, -5.036, -3.561], [-2.518, -2.518, -3.561], [-5.036, -2.518, -3.561], [-5.036, -8.812, -2.67], [-5.036, -6.294, -2.67], [-5.036, -3.777, -2.67], [-2.518, -8.812, -2.67], [-2.518, -6.294, -2.67], [-2.518, -3.777, -2.67], [-2.518, -1.259, -2.67], [-5.036, -1.259, -2.67], [-1.259, -1.259, -1.78], [-3.777, -8.812, -1.78], [-3.777, -6.294, -1.78], [-3.777, -1.259, -1.78], [-6.294, -8.812, -1.78], [-6.294, -6.294, -1.78], [-1.259, -3.777, -1.78], [-3.777, -3.777, -1.78], [-3.777, -10.071, -0.89], [-3.777, -7.553, -0.89], [-3.777, -5.036, -0.89], [-3.777, 0.0, -0.89], [-6.294, -7.553, -0.89], [-6.294, -5.036, -0.89], [-1.259, -2.518, -0.89], [-3.777, -2.518, -0.89], [-5.036, -2.518, 0.0], [-2.518, -10.071, 0.0], [-2.518, -7.553, 0.0], [-2.518, -2.518, 0.0], [-5.036, -10.071, 0.0], [-5.036, -7.553, 0.0], [-5.036, -5.036, 0.0], [-2.518, -5.036, 0.0], [-5.036, -1.259, 0.89], [-2.518, -8.812, 0.89], [-2.518, -6.294, 0.89], [-2.518, -1.259, 0.89], [-5.036, -8.812, 0.89], [-5.036, -6.294, 0.89], [-5.036, -3.777, 0.89], [-2.518, -3.777, 0.89], [-3.777, -3.777, 1.78], [-3.777, -1.259, 1.78], [-6.294, -8.812, 1.78], [-1.259, -3.777, 1.78], [-1.259, -1.259, 1.78], [-3.777, -8.812, 1.78], [-3.777, -6.294, 1.78], [-6.294, -6.294, 1.78], [-3.777, -2.518, 2.67], [-6.294, -10.071, 2.67], [-6.294, -7.553, 2.67], [-1.259, -2.518, 2.67], [-3.777, -10.071, 2.67], [-3.777, -7.553, 2.67], [-3.777, -5.036, 2.67], [-1.259, -5.036, 2.67], [-2.518, -5.036, 3.561], [-2.518, -2.518, 3.561], [-5.036, -10.071, 3.561], [-5.036, -5.036, 3.561], [-5.036, -2.518, 3.561], [-2.518, -10.071, 3.561], [-2.518, -7.553, 3.561], [-5.036, -7.553, 3.561], [-5.037, -6.294, 4.444], [-2.52, -6.294, 4.446], [-5.037, -8.814, 4.443], [-2.519, -3.775, 4.451], [-5.036, -3.774, 4.45], [-2.517, -8.812, 4.444], [-2.518, -1.26, 4.452], [-5.036, -1.262, 4.45], [-6.295, -6.296, 5.331], [-6.293, -8.812, 5.331], [-3.78, -6.297, 5.336], [-1.259, -3.779, 5.343], [-3.778, -8.812, 5.332], [-3.778, -3.776, 5.345], [-1.259, -1.258, 5.345], [-3.777, -1.251, 5.344], [-3.781, -7.558, 6.221], [-6.299, -7.556, 6.218], [-6.297, -5.042, 6.223], [-3.776, -5.036, 6.228], [-6.294, -10.062, 6.227], [-1.259, 0.002, 6.23], [-1.256, -2.52, 6.235], [-3.775, -2.512, 6.237], [-2.516, -7.548, 7.1], [-5.05, -7.547, 7.105], [-2.51, -5.031, 7.114], [-2.51, -10.074, 7.111], [-5.045, -5.03, 7.114], [-2.526, -0.002, 7.12], [-2.514, -2.518, 7.131], [-5.036, -2.519, 7.127], [-2.536, -8.804, 7.993], [-5.025, -8.8, 7.999], [-2.538, -6.297, 7.998], [-5.02, -6.298, 8.005], [-5.03, -3.777, 8.022], [-2.512, -1.253, 8.025], [-2.514, -3.786, 8.024], [-5.03, -1.253, 8.021], [-3.774, -6.32, 8.788], [-3.778, -8.772, 8.778], [-3.772, -3.837, 8.86], [-1.252, -1.188, 8.862], [-6.308, -8.826, 8.866], [-3.773, -1.299, 8.87], [-1.255, -3.738, 8.876], [-6.307, -6.279, 8.873], [-1.244, -4.954, 10.33], [-1.252, -2.33, 10.34], [-3.766, -0.094, 10.333], [-6.355, -7.559, 10.329], [-3.767, -2.726, 10.352], [-3.786, -9.676, 10.372], [-3.776, -5.446, 10.396], [-2.868, -7.509, 12.506], [-5.293, -8.914, 12.579], [-2.712, -1.699, 12.607], [-5.289, -6.119, 12.591], [-5.233, -3.24, 12.628], [-2.719, -4.565, 12.631], [-0.211, -0.355, 12.65], [-4.461, -4.648, 14.871], [-1.927, -3.171, 14.885], [-4.446, -1.755, 14.885], [-4.469, -7.516, 14.874], [-1.963, -6.085, 14.837], [-1.941, -0.294, 14.878], [-6.994, -8.924, 14.85], [-3.617, -6.058, 17.117], [-6.139, -4.641, 17.116], [-3.602, -3.169, 17.13], [-3.588, -8.959, 17.157], [-6.126, -7.518, 17.126], [-1.068, -1.726, 17.16], [-3.596, -0.299, 17.13]]}, "structure_relaxed_in_r2scan": {"lattice_angstrom": [[-5.035, 0.0, 0.0], [-2.518, -10.071, 0.0], [-0.442, -4.081, 31.431]], "species": ["Al", "Al", "Al", "Al", "Al", "Al", "Al", "Al", "Al", "Al", "Al", "Al", "Al", "Al", "N", "N", "N", "N", "N", "N", "N", "N", "C", "C", "C", "C", "C", "C", "C", "C", "C", "C", "C", "C", "C", "C", "C", "C", "C", "C", "C", "C", "C", "C", "C", "C", "C", "C", "C", "C", "C", "C", "C", "C", "C", "C", "C", "C", "C", "C", "C", "C", "C", "C", "C", "C", "C", "C", "C", "C", "C", "C", "C", "C", "C", "C", "C", "C", "C", "C", "C", "C", "C", "C", "C", "C", "C", "C", "C", "C", "C", "C", "C", "C", "C", "C", "C", "C", "C", "C", "C", "C", "C", "C", "C", "C", "C", "C", "C", "C", "C", "C", "C", "C", "C", "C", "C", "C", "C", "C", "C", "C", "C", "C", "C", "C", "C", "C", "C", "C", "C", "C", "C", "C", "C", "C", "C", "C", "C", "C", "C", "C", "C", "C", "C", "C", "C", "C", "C", "C", "C", "C", "C", "C", "C", "C", "C", "C", "C", "C", "C", "C", "C", "C", "C", "C", "N", "N", "N", "N", "N", "N", "N", "N", "Al", "Al", "Al", "Al", "Al", "Al", "Al", "Al", "Al", "Al", "Al", "Al", "Al", "Al", "Al", "Al", "Al", "Al", "Al", "Al", "Al", "Al", "Al", "Al", "Al", "Al", "Al", "Al"], "cartesian_positions_angstrom": [[-2.279, -3.368, -11.785], [-2.273, -9.235, -11.787], [-2.281, -0.498, -11.794], [-4.799, -2.034, -11.789], [-4.74, -4.875, -11.857], [-4.738, -7.718, -11.858], [-2.256, -6.297, -11.868], [-1.303, -4.83, -9.758], [-6.34, -7.763, -9.76], [-1.276, -1.683, -9.548], [-3.796, -6.291, -9.484], [-3.792, -8.952, -9.47], [-3.797, -0.836, -9.552], [-3.791, -3.628, -9.468], [-3.778, -7.571, -8.004], [-1.256, -0.037, -7.985], [-3.779, -5.019, -8.004], [-3.773, -2.475, -7.978], [-6.291, -10.04, -7.929], [-1.257, -2.551, -7.93], [-6.294, -5.054, -7.918], [-6.295, -7.534, -7.924], [-5.044, -10.075, -7.127], [-2.505, -2.518, -7.127], [-2.506, -10.073, -7.127], [-5.046, -2.514, -7.127], [-5.051, -7.556, -7.134], [-5.047, -5.035, -7.134], [-2.509, -5.035, -7.135], [-2.505, -7.554, -7.133], [-5.034, -1.26, -6.226], [-2.517, -1.26, -6.226], [-5.03, -3.776, -6.232], [-2.524, -3.778, -6.231], [-5.03, -8.813, -6.229], [-2.527, -6.293, -6.235], [-2.522, -8.814, -6.23], [-5.028, -6.295, -6.235], [-3.776, -1.26, -5.345], [-1.258, -1.258, -5.346], [-3.777, -3.778, -5.345], [-1.259, -3.776, -5.343], [-3.776, -8.813, -5.345], [-3.778, -6.297, -5.344], [-6.295, -6.295, -5.351], [-6.294, -8.813, -5.339], [-3.778, -0.005, -4.448], [-1.259, -5.039, -4.45], [-1.258, -2.515, -4.45], [-1.257, -0.002, -4.449], [-3.777, -2.517, -4.45], [-3.776, -7.557, -4.45], [-6.294, -7.548, -4.449], [-3.777, -5.035, -4.451], [-5.036, -10.071, -3.561], [-5.036, -7.553, -3.561], [-5.036, -5.036, -3.561], [-2.518, -10.071, -3.561], [-2.518, -7.553, -3.561], [-2.518, -5.036, -3.561], [-2.518, -2.518, -3.561], [-5.036, -2.518, -3.561], [-5.036, -8.812, -2.67], [-5.036, -6.294, -2.67], [-5.036, -3.777, -2.67], [-2.518, -8.812, -2.67], [-2.518, -6.294, -2.67], [-2.518, -3.777, -2.67], [-2.518, -1.259, -2.67], [-5.036, -1.259, -2.67], [-1.259, -1.259, -1.78], [-3.777, -8.812, -1.78], [-3.777, -6.294, -1.78], [-3.777, -1.259, -1.78], [-6.294, -8.812, -1.78], [-6.294, -6.294, -1.78], [-1.259, -3.777, -1.78], [-3.777, -3.777, -1.78], [-3.777, -10.071, -0.89], [-3.777, -7.553, -0.89], [-3.777, -5.036, -0.89], [-3.777, 0.0, -0.89], [-6.294, -7.553, -0.89], [-6.294, -5.036, -0.89], [-1.259, -2.518, -0.89], [-3.777, -2.518, -0.89], [-5.036, -2.518, 0.0], [-2.518, -10.071, 0.0], [-2.518, -7.553, 0.0], [-2.518, -2.518, 0.0], [-5.036, -10.071, 0.0], [-5.036, -7.553, 0.0], [-5.036, -5.036, 0.0], [-2.518, -5.036, 0.0], [-5.036, -1.259, 0.89], [-2.518, -8.812, 0.89], [-2.518, -6.294, 0.89], [-2.518, -1.259, 0.89], [-5.036, -8.812, 0.89], [-5.036, -6.294, 0.89], [-5.036, -3.777, 0.89], [-2.518, -3.777, 0.89], [-3.777, -3.777, 1.78], [-3.777, -1.259, 1.78], [-6.294, -8.812, 1.78], [-1.259, -3.777, 1.78], [-1.259, -1.259, 1.78], [-3.777, -8.812, 1.78], [-3.777, -6.294, 1.78], [-6.294, -6.294, 1.78], [-3.777, -2.518, 2.67], [-6.294, -10.071, 2.67], [-6.294, -7.553, 2.67], [-1.259, -2.518, 2.67], [-3.777, -10.071, 2.67], [-3.777, -7.553, 2.67], [-3.777, -5.036, 2.67], [-1.259, -5.036, 2.67], [-2.518, -5.036, 3.561], [-2.518, -2.518, 3.561], [-5.036, -10.071, 3.561], [-5.036, -5.036, 3.561], [-5.036, -2.518, 3.561], [-2.518, -10.071, 3.561], [-2.518, -7.553, 3.561], [-5.036, -7.553, 3.561], [-5.034, -6.296, 4.451], [-2.517, -6.296, 4.451], [-5.033, -8.811, 4.451], [-2.517, -3.776, 4.451], [-5.036, -3.778, 4.45], [-2.52, -8.811, 4.45], [-2.516, -1.258, 4.45], [-5.037, -1.258, 4.449], [-6.293, -6.291, 5.34], [-6.295, -8.813, 5.337], [-3.776, -6.298, 5.343], [-1.259, -3.773, 5.342], [-3.777, -8.816, 5.344], [-3.777, -3.777, 5.34], [-1.259, -1.257, 5.343], [-3.777, -1.26, 5.337], [-3.775, -7.556, 6.237], [-6.29, -7.554, 6.231], [-6.293, -5.034, 6.232], [-3.776, -5.036, 6.232], [-6.293, -10.07, 6.229], [-1.26, -0.002, 6.24], [-1.259, -2.516, 6.235], [-3.776, -2.517, 6.229], [-2.507, -7.554, 7.125], [-5.04, -7.552, 7.125], [-2.51, -5.038, 7.121], [-2.508, -10.072, 7.12], [-5.041, -5.036, 7.12], [-2.527, 0.001, 7.123], [-2.521, -2.518, 7.116], [-5.033, -2.519, 7.114], [-2.53, -8.815, 8.028], [-5.023, -8.812, 8.027], [-2.527, -6.294, 8.029], [-5.021, -6.292, 8.026], [-5.026, -3.774, 8.018], [-2.508, -1.262, 8.018], [-2.522, -3.777, 8.018], [-5.043, -1.261, 8.017], [-3.776, -6.312, 8.812], [-3.778, -8.8, 8.813], [-3.776, -3.813, 8.814], [-1.258, -1.222, 8.813], [-6.293, -8.835, 8.894], [-3.778, -1.304, 8.871], [-1.257, -3.736, 8.873], [-6.291, -6.276, 8.897], [-1.244, -4.891, 10.358], [-1.24, -2.09, 10.435], [-3.762, -0.146, 10.36], [-6.276, -7.556, 10.374], [-3.756, -2.923, 10.425], [-3.732, -9.019, 10.652], [-3.73, -6.059, 10.643], [-2.783, -7.542, 12.753], [-5.334, -8.963, 12.747], [-2.755, -1.734, 12.677], [-5.332, -6.124, 12.744], [-5.269, -3.272, 12.682], [-2.762, -4.604, 12.675], [-0.24, -0.4, 12.68], [-4.446, -4.666, 15.002], [-1.915, -3.207, 15.003], [-4.429, -1.8, 15.0], [-4.455, -7.534, 15.039], [-1.94, -6.087, 15.032], [-1.916, -0.341, 15.005], [-6.972, -8.988, 15.026], [-3.566, -6.051, 17.322], [-6.08, -4.642, 17.316], [-3.55, -3.185, 17.318], [-3.543, -8.932, 17.299], [-6.08, -7.509, 17.319], [-1.02, -1.764, 17.289], [-3.542, -0.315, 17.284]]}}, {"contact_face": "(100)", "contact_strains_percent": [-0.3, -0.3], "area_angstrom2": 31.7, "formula": "C100Al28N10", "electron_barrier_eV": 3.35, "hole_barrier_eV": 1.95, "interface_energy_J_per_m2": 2.0, "k_mesh": [6, 6, 1], "largest_force_eV_per_angstrom": 0.339, "relaxation_settled": true, "thickest_mixed_layer_angstrom": 0.0, "contact_atoms": 28, "contact_atoms_over_3.6_angstrom_from_the_semiconductors": 20, "structure_from_the_learned_potential": {"lattice_angstrom": [[2.518, 5.035, 0.0], [-5.035, 2.518, 0.0], [3.788, 1.275, 33.749]], "species": ["Al", "Al", "Al", "Al", "Al", "Al", "Al", "Al", "N", "N", "N", "N", "N", "C", "C", "C", "C", "C", "C", "C", "C", "C", "C", "C", "C", "C", "C", "C", "C", "C", "C", "C", "C", "C", "C", "C", "C", "C", "C", "C", "C", "C", "C", "C", "C", "C", "C", "C", "C", "C", "C", "C", "C", "C", "C", "C", "C", "C", "C", "C", "C", "C", "C", "C", "C", "C", "C", "C", "C", "C", "C", "C", "C", "C", "C", "C", "C", "C", "C", "C", "C", "C", "C", "C", "C", "C", "C", "C", "C", "C", "C", "C", "C", "C", "C", "C", "C", "C", "C", "C", "C", "C", "C", "C", "C", "C", "C", "C", "C", "C", "C", "C", "C", "N", "N", "N", "N", "N", "Al", "Al", "Al", "Al", "Al", "Al", "Al", "Al", "Al", "Al", "Al", "Al", "Al", "Al", "Al", "Al", "Al", "Al", "Al", "Al"], "cartesian_positions_angstrom": [[-2.112, 1.398, -13.439], [-3.66, 5.233, -13.407], [-1.117, 3.994, -13.238], [-4.738, 2.575, -13.135], [-0.073, 2.253, -11.248], [0.276, 4.988, -11.194], [-2.778, 2.547, -11.183], [-2.442, 5.251, -11.174], [-2.545, 3.81, -9.775], [0.036, 3.735, -9.776], [-2.519, 1.26, -9.766], [-0.006, 1.242, -9.696], [-2.511, 6.322, -9.687], [-1.252, 3.778, -8.924], [-3.804, 3.78, -8.89], [-1.238, 1.252, -8.898], [-1.277, 6.296, -8.892], [1.284, 3.766, -8.888], [-1.249, 5.033, -8.011], [-1.264, 2.516, -8.02], [-3.766, 2.516, -7.995], [1.251, 5.032, -7.999], [-3.779, 5.032, -7.987], [-0.008, 2.515, -7.115], [0.002, 5.032, -7.114], [-2.511, 2.519, -7.116], [-0.001, -0.005, -7.117], [-2.512, 5.025, -7.119], [0.0, 1.253, -6.224], [-2.515, 1.258, -6.224], [0.002, 3.772, -6.224], [-2.513, 6.289, -6.228], [-2.519, 3.774, -6.226], [-1.257, 6.287, -5.337], [-3.774, 3.774, -5.333], [-1.26, 3.77, -5.341], [-1.257, 1.256, -5.337], [1.263, 3.776, -5.336], [-1.258, 2.515, -4.448], [-1.257, 5.027, -4.449], [-3.778, 2.51, -4.45], [1.259, 5.035, -4.447], [1.258, 2.516, -4.447], [0.0, 5.036, -3.561], [-2.518, 2.518, -3.561], [-2.518, 5.036, -3.561], [0.0, 0.0, -3.561], [0.0, 2.518, -3.561], [0.0, 6.294, -2.67], [-2.518, 3.777, -2.67], [-2.518, 6.294, -2.67], [0.0, 1.259, -2.67], [0.0, 3.777, -2.67], [1.259, 3.777, -1.78], [-1.259, 1.259, -1.78], [-1.259, 3.777, -1.78], [-1.259, 6.294, -1.78], [-3.777, 3.777, -1.78], [1.259, 5.036, -0.89], [-1.259, 2.518, -0.89], [-1.259, 5.036, -0.89], [-3.777, 2.518, -0.89], [1.259, 2.518, -0.89], [-2.518, 5.036, 0.0], [0.0, 0.0, 0.0], [0.0, 2.518, 0.0], [0.0, 5.036, 0.0], [-2.518, 2.518, 0.0], [-2.518, 6.294, 0.89], [0.0, 1.259, 0.89], [0.0, 3.777, 0.89], [-2.518, 1.259, 0.89], [-2.518, 3.777, 0.89], [-1.259, 3.777, 1.78], [-1.259, 6.294, 1.78], [-3.777, 3.777, 1.78], [1.259, 3.777, 1.78], [-1.259, 1.259, 1.78], [-1.259, 5.036, 2.67], [-3.777, 2.518, 2.67], [1.259, 2.518, 2.67], [1.259, 5.036, 2.67], [-1.259, 2.518, 2.67], [0.0, 2.518, 3.561], [0.0, 5.036, 3.561], [-2.518, 2.518, 3.561], [-2.518, 5.036, 3.561], [0.0, 0.0, 3.561], [-2.524, 1.258, 4.446], [-2.522, 3.778, 4.448], [-2.521, 6.295, 4.448], [-0.009, 1.258, 4.45], [-0.005, 3.775, 4.45], [-1.262, 6.291, 5.336], [-1.268, 1.257, 5.341], [-3.78, 3.771, 5.336], [1.255, 3.776, 5.338], [-1.266, 3.777, 5.336], [-1.264, 2.516, 6.229], [1.248, 2.515, 6.225], [-1.27, 5.038, 6.23], [-3.781, 2.509, 6.228], [1.251, 5.037, 6.232], [-5.04, 2.518, 7.104], [-0.014, 2.513, 7.114], [-2.523, 5.039, 7.112], [-2.518, 2.508, 7.124], [-0.014, 5.04, 7.122], [-2.542, 3.777, 8.002], [0.016, 1.249, 8.005], [0.006, 3.774, 8.006], [-2.553, 6.305, 8.007], [-2.52, 1.255, 8.04], [-3.775, 3.796, 8.799], [1.239, 3.77, 8.801], [-1.273, 3.776, 8.883], [-1.232, 1.218, 8.889], [-1.296, 6.33, 8.894], [-3.699, 2.735, 10.297], [-1.528, 5.064, 10.301], [-0.974, 2.462, 10.317], [1.179, 4.754, 10.38], [-3.468, 5.104, 12.245], [-2.372, 1.489, 12.35], [-4.919, 2.734, 12.522], [-0.837, 3.927, 12.548], [-2.89, 3.336, 14.391], [-0.382, 2.056, 14.444], [-1.667, 5.849, 14.396], [0.874, 4.578, 14.475], [-2.259, 1.438, 16.404], [-4.775, 2.698, 16.457], [-1.026, 3.958, 16.447], [-3.543, 5.217, 16.42], [0.856, 4.592, 18.464], [-1.637, 5.84, 18.389], [-0.37, 2.077, 18.47], [-2.896, 3.315, 18.421]]}, "structure_relaxed_in_r2scan": {"lattice_angstrom": [[2.518, 5.035, 0.0], [-5.035, 2.518, 0.0], [3.794, 1.269, 33.465]], "species": ["Al", "Al", "Al", "Al", "Al", "Al", "Al", "Al", "N", "N", "N", "N", "N", "C", "C", "C", "C", "C", "C", "C", "C", "C", "C", "C", "C", "C", "C", "C", "C", "C", "C", "C", "C", "C", "C", "C", "C", "C", "C", "C", "C", "C", "C", "C", "C", "C", "C", "C", "C", "C", "C", "C", "C", "C", "C", "C", "C", "C", "C", "C", "C", "C", "C", "C", "C", "C", "C", "C", "C", "C", "C", "C", "C", "C", "C", "C", "C", "C", "C", "C", "C", "C", "C", "C", "C", "C", "C", "C", "C", "C", "C", "C", "C", "C", "C", "C", "C", "C", "C", "C", "C", "C", "C", "C", "C", "C", "C", "C", "C", "C", "C", "C", "C", "N", "N", "N", "N", "N", "Al", "Al", "Al", "Al", "Al", "Al", "Al", "Al", "Al", "Al", "Al", "Al", "Al", "Al", "Al", "Al", "Al", "Al", "Al", "Al"], "cartesian_positions_angstrom": [[-2.21, 1.376, -13.353], [-3.683, 5.198, -13.323], [-1.147, 3.966, -13.175], [-4.81, 2.558, -13.09], [-0.108, 2.257, -11.243], [0.42, 4.974, -11.181], [-2.89, 2.568, -11.175], [-2.384, 5.284, -11.173], [-2.549, 3.814, -9.79], [0.037, 3.751, -9.786], [-2.526, 1.264, -9.766], [-0.028, 1.25, -9.708], [-2.509, 6.322, -9.687], [-1.254, 3.781, -8.938], [-3.814, 3.788, -8.9], [-1.252, 1.263, -8.895], [-1.275, 6.3, -8.889], [1.28, 3.771, -8.89], [-1.257, 5.034, -8.023], [-1.27, 2.529, -8.024], [-3.767, 2.526, -8.005], [1.248, 5.037, -8.003], [-3.771, 5.038, -8.001], [-0.004, 2.526, -7.13], [-0.008, 5.033, -7.125], [-2.516, 2.528, -7.118], [-0.0, 0.0, -7.119], [-2.511, 5.027, -7.118], [-0.001, 1.266, -6.235], [-2.516, 1.259, -6.236], [0.003, 3.779, -6.234], [-2.514, 6.292, -6.227], [-2.516, 3.778, -6.22], [-1.253, 6.292, -5.342], [-3.78, 3.777, -5.337], [-1.252, 3.772, -5.339], [-1.259, 1.256, -5.345], [1.258, 3.776, -5.34], [-1.259, 2.512, -4.451], [-1.259, 5.033, -4.452], [-3.777, 2.515, -4.451], [1.259, 5.036, -4.45], [1.26, 2.519, -4.449], [0.0, 5.036, -3.561], [-2.518, 2.518, -3.561], [-2.518, 5.036, -3.561], [0.0, 0.0, -3.561], [0.0, 2.518, -3.561], [0.0, 6.294, -2.67], [-2.518, 3.777, -2.67], [-2.518, 6.294, -2.67], [0.0, 1.259, -2.67], [0.0, 3.777, -2.67], [1.259, 3.777, -1.78], [-1.259, 1.259, -1.78], [-1.259, 3.777, -1.78], [-1.259, 6.294, -1.78], [-3.777, 3.777, -1.78], [1.259, 5.036, -0.89], [-1.259, 2.518, -0.89], [-1.259, 5.036, -0.89], [-3.777, 2.518, -0.89], [1.259, 2.518, -0.89], [-2.518, 5.036, 0.0], [0.0, 0.0, 0.0], [0.0, 2.518, 0.0], [0.0, 5.036, 0.0], [-2.518, 2.518, 0.0], [-2.518, 6.294, 0.89], [0.0, 1.259, 0.89], [0.0, 3.777, 0.89], [-2.518, 1.259, 0.89], [-2.518, 3.777, 0.89], [-1.259, 3.777, 1.78], [-1.259, 6.294, 1.78], [-3.777, 3.777, 1.78], [1.259, 3.777, 1.78], [-1.259, 1.259, 1.78], [-1.259, 5.036, 2.67], [-3.777, 2.518, 2.67], [1.259, 2.518, 2.67], [1.259, 5.036, 2.67], [-1.259, 2.518, 2.67], [0.0, 2.518, 3.561], [0.0, 5.036, 3.561], [-2.518, 2.518, 3.561], [-2.518, 5.036, 3.561], [0.0, 0.0, 3.561], [-2.516, 1.259, 4.449], [-2.518, 3.777, 4.453], [-2.518, 6.294, 4.45], [-0.001, 1.258, 4.449], [-0.001, 3.777, 4.451], [-1.257, 6.294, 5.339], [-1.258, 1.26, 5.342], [-3.777, 3.771, 5.344], [1.256, 3.782, 5.343], [-1.259, 3.774, 5.344], [-1.253, 2.513, 6.237], [1.263, 2.519, 6.232], [-1.255, 5.041, 6.234], [-3.77, 2.508, 6.239], [1.258, 5.042, 6.239], [-5.033, 2.515, 7.119], [-0.001, 2.516, 7.122], [-2.507, 5.04, 7.122], [-2.506, 2.51, 7.133], [-0.005, 5.045, 7.136], [-2.53, 3.776, 8.002], [0.029, 1.249, 8.008], [0.007, 3.78, 8.011], [-2.547, 6.301, 8.02], [-2.509, 1.26, 8.053], [-3.761, 3.796, 8.807], [1.234, 3.763, 8.822], [-1.267, 3.773, 8.886], [-1.217, 1.228, 8.902], [-1.283, 6.324, 8.912], [-3.638, 2.759, 10.292], [-1.627, 5.076, 10.292], [-0.833, 2.448, 10.3], [1.156, 4.766, 10.362], [-3.528, 5.079, 12.211], [-2.394, 1.461, 12.297], [-4.932, 2.696, 12.443], [-0.922, 3.901, 12.469], [-2.914, 3.318, 14.308], [-0.4, 2.034, 14.356], [-1.666, 5.829, 14.318], [0.855, 4.55, 14.343], [-2.288, 1.411, 16.281], [-4.805, 2.67, 16.307], [-1.039, 3.933, 16.288], [-3.556, 5.192, 16.3], [0.852, 4.571, 18.266], [-1.663, 5.808, 18.246], [-0.398, 2.06, 18.277], [-2.918, 3.292, 18.234]]}}], "run_times": ["structure search with the learned potential PET-MAD, 2 runs (138 to 202 atoms): 1,258 to 1,738 s each on 16 vCPUs (AMD EPYC).", "r²SCAN relaxation in our DFT code, 2 runs (138 to 202 atoms): 135 to 473 s each on 16 vCPUs (AMD EPYC).", "r²SCAN single point in our DFT code, 2 runs (138 to 202 atoms): 170 to 331 s each on 16 vCPUs (AMD EPYC)."]}